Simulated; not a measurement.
{"formula": "V7Al", "space_group": "R-3m", "property": "magnetocrystalline anisotropy and orbital moments", "method": {"name": "r²SCAN with spin–orbit coupling, in the projected form, by second variation, summed by tetrahedra, without the spins' canting", "program": "dft", "known_error": "On 20 ferromagnetic metals in our tests, given their measured structures and orders, it had the measured easy direction for 16 and the anisotropy constant within a factor of two for 10, but another order can reverse its sign. r²SCAN has no unique form for spins that can tilt. On 60 random magnets with small cells, in the DFT code but with smearing, older PAW data and coarser k-meshes, the spin–orbit part in its multicollinear form, which we trust less, differed from the projected form's by a median of 21%, and had the other sign for 6."}, "notes": ["The anisotropy is for 0 K, and includes the dipolar energy. We haven't tested the orbital moments against measurements."], "caution": "The crystal's structure or ground state is in some doubt; see the notes after the results.", "structure": {"cell": {"a": 8.53, "c": 10.389}, "sites": [["V", "6c", 0, 0, 0.1212], ["V", "18h", 0.1638, 0.8362, 0.9581], ["V", "18h", 0.1638, 0.8362, 0.206], ["Al", "6c", 0, 0, 0.3724]], "relaxed_in": "r²SCAN", "starting_structure": "a calculated one from the Alexandria database"}, "values": {"anisotropy_constant_MJ_per_m3": 0.0099, "anisotropy_energy_meV_per_magnetic_atom": 0.001, "easy_axis": "c", "direction_is_clear_of_the_k_point_error": true, "spin_magnetisation_T": 0.07, "orbital_moments_μB": {"spins along c": {"V1": -0.009, "V2": -0.008, "V3": -0.009}, "spins along a": {"V1": -0.009, "V2": -0.008, "V3": -0.007}}}, "ground_state": {"method": "r²SCAN", "program": "dft", "energy_above_hull_meV_per_atom": null, "magnetic_order": "ferrimagnetic", "kind_of_order_is_decided_in_this_method": false}, "notes_on_the_results": {"notes": ["In the calculated order, spins are parallel out to 2.52 Å, and opposed in all of the V1–V2 pairs at 2.56 Å and in none of the V2–V2 pairs at 2.57 Å. An element's sites are numbered as they come in the structure. The real crystal's pattern can be another.", "Spin–orbit coupling is added to the collinear state by second variation. In r²SCAN the spin moments within atomic spheres are V1 0.68, V2 −0.62, V3 0.55 μB.", "The easy axis is c. Spins at right angles to it, along a, cost 0.0010 meV per magnetic atom more, so K = 0.0099 MJ/m³, to within about 0.0007 from the k-points and how they are summed.", "In meV per magnetic atom, the energy along a less that along c is made of +0.0003 from spin–orbit coupling in second variation with smearing, +0.0001 from removing the smearing and +0.0006 from the dipolar fields between the atoms (without a sample's shape). Half the change in each element's spin–orbit energy is V +0.0003, Al +0.0000. That splits what two elements cause together equally between them, and would add up to the first part if second order were exact.", "Orbital moments are means over a site's atoms, projected on orthogonalised (Löwdin) atomic orbitals, in second variation, and positive where parallel to the atom's spin.", "The anisotropy field 2|K|/M would be 0.362 T and the hardness 1.62, but no field, magnetic hardness or energy product is given as a value where μ₀M is under 0.2 T.", "The dipolar part is summed over the spin density of the run without spin–orbit coupling. It leaves out each atom's field on itself, taking an atom to be all the points that lie nearest to it.", "In its projected form, r²SCAN sees the spin density only along the direction that is being tested, so a tilt of the spins away from that direction has no exchange field. Symmetry lets the spins cant when they lie along some of these directions. The projected form leaves out the energy of that canting, which can exceed the whole anisotropy, and reverse its sign.", "The finest k-mesh has 1,728 points. The directions' energies are summed on it by tetrahedra, which have no smearing but converge more slowly with the k-mesh. The density, the spin and orbital moments and the elements' shares have a Gaussian smearing of 0.1 eV. The PAW data and the cutoff, of 429 eV, are the defaults of the DFT code.", "The remaining notes are on the crystal's structure and ground state.", "The magnetic order is undecided, since the lowest states are too close to rank with confidence. DFT often gives a metal weak moments that the real one lacks, so this one's may not be real.", "The energy above the hull isn't given."]}, "run_times": {"this_property": ["r²SCAN single point (16 atoms, 6×6×6 k-mesh, spin-polarised): 38 s on 4 vCPUs (Intel Xeon).", "NumPy and SciPy, dipolar sum over the spin density: 9 s on 4 vCPUs (Intel Xeon).", "r²SCAN single point with force-theorem magnetic anisotropy, continued from the converged state (16 atoms, 6×6×6 k-mesh, 12×12×12 k-mesh for the non-self-consistent bands, spin-polarised): 5.8 min on 4 vCPUs (Intel Xeon).", "Together these used 26 vCPU-minutes."]}}